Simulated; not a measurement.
{"formula": "Dy3NSe3", "space_group": "Pnma", "property": "relaxed structure and formation energy", "method": {"name": "r²SCAN", "program": "our DFT code", "known_error": "On compounds of trivalent lanthanides with 4f in the core in our tests, it missed measured volumes by 1.5% and five formation enthalpies by 0.1 eV per atom on average. Its competing phases and elements may have used any of our builds. Put on one zero, their energies agreed within 0.13 meV per atom in nine of ten, but about one magnetic run in fifty ended in another state."}, "notes": ["A learned potential took the relaxation's first steps, and DFT finished it. No distortion of lower symmetry was looked for, except any that an order of spins or orbitals brings, so the crystal may be unstable against one.", "The hull is built from a list of measured and predicted phases of these elements, in the same method. Most of those were relaxed by a learned potential and then loosely by DFT, which in a few left the potential's cell as it was.", "A label such as Dy1 counts that element's sites, in the structure's order.", "A real form can lie above another if it is made at high pressure or temperature. DFT can also misrank two forms, as r²SCAN puts rutile above anatase, and hcp Co above bcc.", "Dy is calculated as trivalent, with its 4f electrons held in the core, so their moment and levels are left out. Its PAW file is pslibrary's, regenerated with an added f projector that was set by agreement with VASP.", "Holding 4f in the core leaves false steps in formation energy from one lanthanide to the next. The energy above the hull mostly cancels these steps. A frozen 4f shell overstates the lanthanides' contraction. In our r²SCAN tests against measured cells, insulators' volumes were typically 2% too large with Pr or Nd and 1 to 2% too small with Dy to Tm, against 0.5% too large with Y, La or Lu.", "The gap in r²SCAN is typically 20 to 30% too narrow, by our tests."], "values": {"formation_energy_eV_per_atom": -2.149, "energy_above_hull_meV_per_atom": 12, "band_gap_eV": 1.54, "gap_is_direct": true, "least_direct_gap_eV": 1.54, "density_g_per_cm3": 7.58, "volume_Å3_per_atom": 23.1, "magnetic_order_without_4f_moments": "none", "dimensions_of_bonding": 3, "is_polar": false, "nearest_neighbours_Å": {"Dy–N": 2.17, "Dy–Se": 2.81}, "neighbours": {"Dy1": "2 N at 2.31 Å (117° apart) and 5 Se at 2.87 to 3.35 Å [1 more Se at 3.98 Å]", "Dy2": "1 N at 2.17 Å and 5 Se (2 at 2.82, 2 at 2.91 and 1 at 3.12 Å) [DyNSe₅ octahedron, uneven bonds, angles 82 to 98°]", "Dy3": "1 N at 2.24 Å and 6 Se (2 at 2.81, 2 at 2.99 and 2 at 3.24 Å)", "N": "4 Dy (1 at 2.17, 1 at 2.24 and 2 at 2.31 Å)", "Se1": "6 Dy at 2.82 to 3.35 Å", "Se2": "5 Dy (2 at 2.91, 1 at 2.95 and 2 at 2.99 Å)", "Se3": "5 Dy (2 at 2.81, 1 at 2.87 and 2 at 3.04 Å)"}, "shortest_distances_of_other_pairs_Å": {"Dy–Dy": 3.42}, "lowest_mixture_of_other_formulas": [{"formula": "Dy4N2Se3", "space_group": "C2/m", "share_of_atoms": 0.643, "formation_energy_eV_per_atom": -2.134, "structure_is_by_analogy": true}, {"formula": "Dy2Se3", "space_group": "Fddd", "share_of_atoms": 0.357, "formation_energy_eV_per_atom": -2.2, "structure_is_by_analogy": true}], "energy_above_that_mixture_meV_per_atom": 8}, "structure": {"cell": {"a": 12.515, "b": 3.93, "c": 13.151}, "sites": [["Dy", "4c", 0.0449, 0.25, 0.1496], ["Dy", "4c", 0.0602, 0.25, 0.6337], ["Dy", "4c", 0.2008, 0.25, 0.8566], ["N", "4c", 0.0336, 0.25, 0.7967], ["Se", "4c", 0.0981, 0.25, 0.3988], ["Se", "4c", 0.2777, 0.25, 0.1868], ["Se", "4c", 0.3711, 0.25, 0.4927]], "relaxed_in": "r²SCAN", "before_relaxation": {"source": "a calculated one from the Materials Project", "space_group": "Pnma", "cell": {"a": 12.52, "b": 3.933, "c": 13.164}, "sites": [["Dy", "4c", 0.0444, 0.25, 0.1497], ["Dy", "4c", 0.0603, 0.25, 0.6339], ["Dy", "4c", 0.2008, 0.25, 0.8566], ["N", "4c", 0.034, 0.25, 0.7967], ["Se", "4c", 0.0979, 0.25, 0.399], ["Se", "4c", 0.2775, 0.25, 0.1872], ["Se", "4c", 0.3709, 0.25, 0.4929]]}}, "notes_on_the_results": {"notes": ["Through its 2 N and 5 Se, Dy1 shares edges with 11 Dy, and corners with 5 Dy. Through its 1 N and 5 Se, Dy2 shares a face with 1 Dy, edges with 7 Dy, and corners with 9 Dy (Dy–Se–Dy 107 to 160°). Through its 1 N and 6 Se, Dy3 shares faces with 3 Dy, edges with 6 Dy, and corners with 8 Dy.", "The formation energy is relative to hcp Dy (taken without spin, though weak 5d moments would lower that metal by about 20 meV per atom in r²SCAN with 4f frozen), N₂ molecules and trigonal Se.", "The crystal lies 12 meV per atom above another structure of this formula, one built by analogy with a form of Ho₃NSe₃, in space group C2/c. That structure has a formation energy of −2.161 eV per atom and 24.2 Å³ per atom, and is listed with 28 atoms in its primitive cell. On its own mesh of k-points, that structure's gap is 1.9 eV in r²SCAN.", "The relaxed crystal is itself among the listed phases, one from the Materials Project, and the Materials Project or the COD lists a sample in its space group.", "No moments survive from a start with parallel spins.", "The band gap is direct, at Γ."]}, "run_times": {"relaxation_and_ground_state": ["The learned potential PET-OMat, first guess at the structure, which DFT may not use (28 atoms): 9 s on 4 vCPUs (Intel Xeon).", "Our DFT code, r²SCAN single point (28 atoms, 20 k-points, spin-polarised): 53 s on 4 vCPUs (AMD EPYC).", "Our DFT code, r²SCAN single point (28 atoms, 56 k-points): 17 s on 16 vCPUs (AMD EPYC).", "Our DFT code, r²SCAN relaxation (28 atoms, 20 k-points, 7 steps): 21 s on 16 vCPUs (AMD EPYC).", "Our DFT code, r²SCAN single point with band energies (28 atoms, 20 k-points, bands at 42 k-points): 25 s on 16 vCPUs (AMD EPYC).", "Our DFT code, r²SCAN single point with band energies (28 atoms, 20 k-points, bands at 4 k-points): 34 s on 4 vCPUs (AMD EPYC).", "Together these used 23 vCPU-minutes."]}}